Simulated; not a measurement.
{"formula": "CaAg4In2", "space_group": "R-3m", "property": "relaxed structure and formation energy", "method": {"name": "r²SCAN", "program": "dft", "known_error": "On alloys and other crystals with few anions or none in our tests, it missed measured formation enthalpies by 0.05 eV per atom and volumes by 1.5% on average. Its competing phases and elements may have used any of our builds. Put on one zero, their energies agreed within 0.13 meV per atom in nine of ten, but about one magnetic run in fifty ended in another state."}, "notes": ["A learned potential took the relaxation's first steps, and DFT finished it. No distortion of lower symmetry was looked for, except any that an order of spins or orbitals brings, so the crystal may be unstable against one.", "The hull is built from a list of measured and predicted phases of these elements, in the same method. Most of those were relaxed by a learned potential and then loosely by DFT, which in a few left the potential's cell as it was.", "In our tests the cohesive energies of 22 transition metals missed by 0.4 eV per atom on average, and a compound carries its elements' errors in proportion.", "The states at the Fermi level are averaged over about 0.1 eV.", "A label such as Ag1 counts that element's sites, in the structure's order.", "The formation energy is relative to fcc Ca, fcc Ag and tetragonal In.", "Our list of phases has no other structure of this formula, so none was compared."], "caution": "Some of these results are doubtful; see the notes after them.", "structure": {"cell": {"a": 4.735, "c": 23.67}, "sites": [["Ca", "3a", 0, 0, 0], ["Ag", "6c", 0, 0, 0.1371], ["Ag", "6c", 0, 0, 0.4365], ["In", "6c", 0, 0, 0.2568]], "relaxed_in": "r²SCAN", "before_relaxation": {"source": "a calculated one from the Alexandria database", "space_group": "R-3m", "cell": {"a": 4.815, "c": 22.858}, "sites": [["Ca", "3a", 0, 0, 0], ["Ag", "6c", 0, 0, 0.1375], ["Ag", "6c", 0, 0, 0.4318], ["In", "6c", 0, 0, 0.2621]]}}, "values": {"formation_energy_eV_per_atom": -0.162, "energy_above_hull_meV_per_atom": 93, "cohesive_energy_eV_per_atom": 2.78, "band_gap_eV": 0.0, "states_at_fermi_level_per_eV_per_atom": 0.35, "unenhanced_sommerfeld_coefficient_mJ_per_K2_per_mol_of_atoms": 0.83, "density_g_per_cm3": 7.6, "volume_Å3_per_atom": 21.88, "magnetic_order": "none", "dimensions_of_bonding": 3, "is_polar": false, "nearest_neighbours_Å": {"Ag–In": 2.81, "Ca–Ag": 3.24}, "neighbours": {"Ca": "8 Ag (2 at 3.24 and 6 at 3.67 Å) and 6 In at 3.28 Å", "Ag1": "4 In (1 at 2.83 and 3 at 3.09 Å), 6 Ag (3 at 2.85 and 3 at 3.07 Å) and 1 Ca at 3.24 Å", "Ag2": "3 In at 2.81 Å, 4 Ag (3 at 2.85 and 1 at 3.01 Å) and 3 Ca at 3.67 Å [3 more Ag at 3.51 Å]", "In": "7 Ag (3 at 2.81, 1 at 2.83 and 3 at 3.09 Å) and 3 Ca at 3.28 Å"}, "lowest_mixture_of_other_formulas": [{"formula": "Ag", "share_of_atoms": 0.571}, {"formula": "CaIn2", "space_group": "P6_3/mmc", "share_of_atoms": 0.429, "formation_energy_eV_per_atom": -0.594, "structure_is_from": "the Materials Project"}], "energy_above_that_mixture_meV_per_atom": 93}, "notes_on_the_results": {"notes": ["In a separate calculation of its elastic constants at 0 K, a strain lowered the structure's energy, so it came out mechanically unstable. These values are for it undistorted.", "No lower state came from starting with parallel spins."]}, "run_times": {"relaxation_and_ground_state": ["The learned potential PET-MAD, first guess at the structure, which DFT may not use (7 atoms): 12 s on 4 vCPUs (AMD EPYC).", "r²SCAN single point, 5 runs (7 atoms): from 8 s (64 k-points, spin-polarised) to 16 s (784 k-points) on 4 vCPUs (AMD EPYC), summing to 58 s.", "r²SCAN relaxation (7 atoms, 256 k-points, 4 steps): 15 s on 4 vCPUs (AMD EPYC).", "r²SCAN single point with band energies (7 atoms, 338 k-points, bands at 154 k-points): 20 s on 4 vCPUs (AMD EPYC).", "Together these used 7.0 vCPU-minutes."]}}